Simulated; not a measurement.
{"material": "a (001) superlattice of rutile TiO₂ and SnO₂, with 3 and 1 planes of cations in turn, stress-free", "wanted": "its permittivity, soft modes and gap, as a capacitor's dielectric", "series": ["a (hkl) superlattice of rutile TiO₂ and SnO₂, with 3 and 1 planes of cations in turn, stress-free: the layers' plane changes", "a (001) superlattice of rutile TiO₂ and SnO₂, stress-free: the number of planes of each changes", "a (001) superlattice of rutile TiO₂ and another oxide, with 3 and 1 planes of cations in turn, stress-free: that oxide changes"], "method": "Plane-wave PAW DFT in VASP 6.6.1 (a patched build, r10), at 0 K and without spin, in a neutral periodic cell, Ti₆Sn₂O₁₆. It has a cutoff of 600 eV, mostly the GW potentials, a correction for Pulay stress, and 16 k-points, moved a quarter of a step off Γ. The learned potential PET-MAD searched for distortions from 34 shaken starts, and PBEsol relaxed its lowest 2 minima and went on from the lowest. Each functional relaxed the atoms and the lattice itself, and went on downhill wherever a vibration at Γ was unstable, alone or with a strain, whose stiffness was taken from the learned potential. So only distortions with this cell's period were tried. Force constants are by central differences: along all 69 directions in PBEsol, and along the soft and polar ones (10 in r²SCAN+rVV10 and 12 in the LDA) in the others, with PBEsol's between the rest. Optical permittivities and Born charges are by perturbation theory, which VASP doesn't have for meta-GGAs. So each permittivity that is labelled r²SCAN+rVV10 has that functional's structure and forces, but PBEsol's optical part and Born charges on that structure. For fields of 1 MV/cm, the atoms are relaxed at fixed strain under the field's forces on their zero-field Born charges, with the symmetry that the field leaves. Gaps are on a finer mesh through Γ. A hybrid's is for the r²SCAN+rVV10 structure, as PBEsol's gap there plus the hybrid's change from it on a coarse mesh. The dielectric-dependent hybrid is PBE0 with its share of exact exchange set to 1 over PBEsol's mean optical permittivity there.", "definitions": "Permittivities are relative and at fixed strain, for one domain with classical ions at 0 K, and have no part from moving walls, hopping defects or carriers. a, b and c are the conventional axes of the ideal rutile structure, as this cell deforms them. Where it shears them, values along a, b and c are along the three perpendicular directions that lie nearest to them. A mean is a third of the trace. A numerical range is for every force constant being 0.1 eV/Å² stiffer or softer, and a permittivity is given as over a value where a direction that carries a dipole is too flat to resolve. The permittivity between two fields is the change in electric displacement over the change in field, each applied to the relaxed cell. An axis's soft mode is the lowest transverse vibration that gives at least a tenth of the ions' permittivity along it, or else the one that gives most. Where several give about a tenth, a slight change in the forces can change which that is. A negative frequency is an imaginary one. A polar distortion is one that allows a polarisation which the ions on their ideal sites wouldn't, and may be only a dopant's off-centring. Shifts are from the nearest ideal sites, less the anions' mean shift. Their polarisation has no part from the electrons, and includes that of the atoms that move around a dopant or vacancy, which isn't ferroelectricity. Space groups hold within 0.012 Å, and coordinations are Hoppe's effective ones. A cell's framework is the bonds of the cations on Ti's sites, up to 1.3 times each one's mean length. The cell counts as its phase while it keeps most of the ideal framework's bonds, gains few others, and keeps roughly its shape, so it may be tilted, distorted, or rebuilt around a dopant.", "known_errors": ["Against measurements, where the first method is judged by marks that were set beforehand. In these checks alone, a cell with any polar distortion counts as having a 1/ε of 0, since none of the measured crystals is ferroelectric.", "1/ε of rutile, anatase, SnO₂ and GeO₂ at room temperature, in r²SCAN+rVV10, PBEsol and the LDA: 7 values are off by a mean 27%, 31% and 21%, or with signs −23%, −31% and −19% (mark 20%). That misses.", "1/ε of rutile, titanates and BaZrO₃ under 50 K, in r²SCAN+rVV10, PBEsol and the LDA: 6 values are off by a mean 32%, 49% and 31%, or with signs −27%, −49% and −2.7% (mark 20%). That misses.", "1/ε between undoped oxides or their axes, in r²SCAN+rVV10, PBEsol and the LDA: 20 changes are off by 23%, 24% and 26% of their mean size (mark 50%); the sign is right in 20, 20 and 20 of 20 (mark 80%). That passes. Scored again afterwards, with each polar cell's own permittivity: 20 changes are off by 24%, 26% and 26% of their mean size; the sign is right in 20, 19 and 20 of 20.", "SrTiO₃'s permittivity between ±1 MV/cm at room temperature, from a fit that is probably extrapolated, and which of two directions in rutile a field lowers more, in r²SCAN+rVV10, PBEsol and the LDA: 1 value is off by 39%, 54% and 17%, or with signs 39%, 54% and 17% (mark 30%); the sign is right in 1, 1 and 1 of 1 (mark 100%). That misses.", "Undoped oxides' soft modes at room temperature, in r²SCAN+rVV10, PBEsol and the LDA: 11 values are off by a mean 17%, 27% and 15%, or with signs −14%, −27% and −9% (mark 15%). That misses.", "Undoped oxides' lattice constants at room temperature, in r²SCAN+rVV10, PBEsol and the LDA: 12 values are off by a mean 0.2%, 0.3% and 1.2%, or with signs −0.2%, −0.3% and −1.2% (mark 0.5%). That passes.", "Undoped oxides' optical permittivity, which for the first method is PBEsol's on its structure, in r²SCAN+rVV10, PBEsol and the LDA: 7 values are off by a mean 15%, 16% and 15%, or with signs 15%, 16% and 15% (mark 10%). That misses.", "Undoped oxides' gaps, mostly optical ones, in HSE06, the dielectric-dependent hybrid, r²SCAN+rVV10, PBEsol and the LDA: 18 values are off by a mean 8%, 6%, 29%, 42% and 40%, or with signs −2.6%, 3.0%, −29%, −42% and −40% (mark 10%); 11 changes are off by 38%, 20%, 38%, 48% and 43% of their mean size (mark 50%); the sign is right in 10, 11, 10, 9 and 10 of 11 (mark 80%). That passes.", "No superlattice has a check against measurements.", "Undoped rutile TiO₂ is much too soft here. Its permittivity in r²SCAN+rVV10 is about 270 along a and 440 along c, against a measured 90 and 167 at room temperature, and 115 and 251 at 4 K (Samara and Peercy). So it probably turns polar too readily with strain or dopants. In PBEsol even the stress-free crystal distorts, by its vibration at (½, ½, ¼), which the real one doesn't.", "A ferroelectric cell's permittivity is that of one frozen domain. So a dopant or strain that makes it more polar can lower it here, and yet raise it at room temperature, by bringing the Curie point nearer. No such permittivity has a check against measurements.", "A finer k-mesh moved a soft mode's force constant by up to 0.1 eV/Å² in rutile, anatase and SrTiO₃, which is about 3% of a permittivity of 100, and 30% of one of 1,000. Equivalent axes can differ by as much. Four cases were repeated whole on finer meshes, which moved their gaps by under 1%.", "In the first 63 repeats in Quantum ESPRESSO, with other potentials, PBEsol's 1/ε differed by a median 3%. Soft crystals differed more: KTaO₃'s permittivity was about 330 here and 2,500 there, and BaO's 109 and 75.", "The learned potential slightly favours polar forms. Of the first 135 cells that were searched again from another seed, two ended lower, by 1 and 4 meV per formula unit. "], "static_permittivity_normal_to_the_layers": {"r²SCAN+rVV10": 167, "PBEsol": 188, "LDA": 148}, "static_permittivity_along_a_b_c": {"r²SCAN+rVV10": [120, 120, 167], "PBEsol": [132, 132, 188], "LDA": [128, 128, 148]}, "mean_static_permittivity": {"r²SCAN+rVV10": 136, "PBEsol": 150, "LDA": 135}, "principal_static_permittivities": {"r²SCAN+rVV10": [34.0, 167, 206], "PBEsol": [30.0, 188, 234], "LDA": [38.6, 148, 218]}, "optical_permittivity_along_a_b_c": {"PBEsol on the r²SCAN+rVV10 structure": [6.25, 6.25, 7.3], "PBEsol": [6.14, 6.14, 7.24], "LDA": [6.31, 6.31, 7.32]}, "normal to the layers": {"static_permittivity's_numerical_range": {"r²SCAN+rVV10": [155, 183], "PBEsol": [171, 210], "LDA": [139, 159]}, "permittivity_between_fields_of_±1_MV_per_cm": {"r²SCAN+rVV10": 146, "PBEsol": 160, "LDA": 137}, "polarisation_gained_in_each_field_uC_per_cm2": {"r²SCAN+rVV10": [12.87, 12.87], "PBEsol": [14.05, 14.05], "LDA": [12.03, 12.03]}, "energy_stored_in_each_field_J_per_cm3": {"r²SCAN+rVV10": [6.0, 6.0], "PBEsol": [6.42, 6.42], "LDA": [5.7, 5.7]}}, "soft_mode_along_a_b_c_per_cm": {"r²SCAN+rVV10": [82, 82, 79], "PBEsol": [74, 74, 72], "LDA": [76, 76, 85]}, "its_share_of_the_ions'_permittivity": {"r²SCAN+rVV10": [0.68, 0.68, 0.77], "PBEsol": [0.71, 0.71, 0.78], "LDA": [0.66, 0.66, 0.64]}, "the_cell's_lowest_and_highest_optical_vibration_per_cm": {"PBEsol": [53, 784]}, "gap_eV": {"r²SCAN+rVV10": 2.28, "PBEsol": 1.84, "LDA": 1.77, "HSE06": 3.51, "dielectric-dependent hybrid": 3.3}, "dielectric-dependent_hybrid's_share_of_exact_exchange": 0.152, "space_group": {"r²SCAN+rVV10": "Imma", "PBEsol": "Imma", "LDA": "Imma"}, "a_b_c_A": {"r²SCAN+rVV10": [4.635, 4.635, 3.018], "PBEsol": [4.652, 4.652, 3.012], "LDA": [4.604, 4.604, 2.99]}, "angles_deg": {"r²SCAN+rVV10": [90.0, 90.0, 90.5], "PBEsol": [90.0, 90.0, 90.7], "LDA": [90.0, 90.0, 90.3]}, "volume_per_formula_unit_A3": {"r²SCAN+rVV10": 32.42, "PBEsol": 32.59, "LDA": 31.69}, "mean_polar_shift_of_Ti_along_a_b_c_A": {"r²SCAN+rVV10": [0.0, 0.0, 0.0], "PBEsol": [0.0, 0.0, 0.0], "LDA": [0.0, 0.0, 0.0]}, "what_explains_them_in_r²SCAN+rVV10": {"by_element": {"Ti": {"mean_bond_A": 1.952, "shortest_bond_A": 1.86, "coordination": 5.8, "largest_shift_A": 0.16, "mean_PBEsol_born_charge_along_a_b_c_e": [5.9, 5.9, 7.02]}, "Sn": {"mean_bond_A": 2.051, "shortest_bond_A": 2.05, "coordination": 6.0, "largest_shift_A": 0.0, "mean_PBEsol_born_charge_along_a_b_c_e": [4.57, 4.57, 5.23]}, "O": {"largest_shift_A": 0.08, "mean_PBEsol_born_charge_along_a_b_c_e": [-2.78, -2.78, -3.29]}}, "framework's_bonds": {"ideal": 48, "lost": 0, "new": 0}, "valence_edge": {"over_the_mean_potential_at_the_oxygen_cores_eV": 122.74, "elements'_shares": {"O": 0.99}}, "conduction_edge": {"over_the_mean_potential_at_the_oxygen_cores_eV": 125.02, "elements'_shares": {"Ti": 0.82, "O": 0.09, "Sn": 0.09}}}, "changes": {"from": "rutile TiO₂, stress-free", "1000 over the mean static permittivity": {"r²SCAN+rVV10": 4.3, "PBEsol": 4.5, "LDA": 3.3, "methods_agree_on_the_sign": "yes"}, "the gap, in eV": {"r²SCAN+rVV10": 0.07, "PBEsol": -0.03, "LDA": -0.07, "HSE06": 0.11, "dielectric-dependent hybrid": 0.3, "methods_agree_on_the_sign": "no"}}, "r²SCAN+rVV10_structure": {"cell_A": [[4.616, 4.616, 0.0], [4.653, -4.654, 0.0], [-4.635, 0.019, -6.037]], "fractional_positions": {"Ti": "0.3750 0.8510 0.7500; 0.8750 0.3990 0.7500; 0.2520 0.2373 0.5041; 0.9980 0.0127 0.9959; 0.7520 0.7668 0.5041; 0.4980 0.4832 0.9959", "Sn": "0.1250 0.6250 0.2500; 0.6250 0.1250 0.2500", "O": "0.3750 0.1808 0.7500; 0.3750 0.5683 0.7500; 0.0559 0.7554 0.5118; 0.4559 0.7554 0.5118; 0.1245 0.3127 0.2490; 0.1255 0.9373 0.2510; 0.1941 0.4946 0.9882; 0.8750 0.0692 0.7500; 0.8750 0.6817 0.7500; 0.5559 0.2563 0.5118; 0.9559 0.2563 0.5118; 0.6245 0.4363 0.2490; 0.2941 0.9937 0.9882; 0.6941 0.9937 0.9882; 0.6255 0.8137 0.2510; 0.7941 0.4946 0.9882"}}, "run_times": ["a search with the learned potential PET-MAD, 3 runs (24 atoms): 56 to 74 s each on 16 vCPUs (AMD EPYC, Intel Xeon).", "PBEsol relaxation in VASP, 9 runs (24 atoms): 154 to 676 s each on 16 vCPUs (AMD EPYC, Intel Xeon).", "PBEsol forces on displaced atoms in VASP, 12 runs (24 atoms): 512 to 931 s each on 16 vCPUs (AMD EPYC, Intel Xeon).", "r²SCAN+rVV10 relaxation in VASP, 4 runs (24 atoms): 811 to 1,492 s each on 16 vCPUs (AMD EPYC).", "PBEsol permittivity and Born charges by perturbation theory in VASP, 4 runs (24 atoms): 1,226 to 1,739 s each on 16 vCPUs (AMD EPYC).", "r²SCAN+rVV10 forces on displaced atoms in VASP, 8 runs (24 atoms): 634 to 970 s each on 16 vCPUs (AMD EPYC, Intel Xeon).", "r²SCAN+rVV10 relaxation under constant forces in VASP, 2 runs (24 atoms): 1,070 to 1,748 s each on 16 vCPUs (AMD EPYC).", "r²SCAN+rVV10 levels on a fine mesh in VASP (24 atoms): 431 s on 16 vCPUs (AMD EPYC).", "PBEsol relaxation under constant forces in VASP (24 atoms): 577 s on 16 vCPUs (AMD EPYC).", "PBEsol levels on a fine mesh in VASP, 4 runs (24 atoms): 167 to 295 s each on 16 vCPUs (AMD EPYC, Intel Xeon).", "LDA relaxation in VASP, 3 runs (24 atoms): 320 to 877 s each on 16 vCPUs (AMD EPYC).", "LDA forces on displaced atoms in VASP, 4 runs (24 atoms): 286 to 873 s each on 16 vCPUs (AMD EPYC, Intel Xeon).", "LDA permittivity and Born charges by perturbation theory in VASP (24 atoms): 1,531 s on 16 vCPUs (AMD EPYC).", "LDA relaxation under constant forces in VASP (24 atoms): 461 s on 16 vCPUs (AMD EPYC).", "LDA levels on a fine mesh in VASP (24 atoms): 275 s on 16 vCPUs (AMD EPYC).", "HSE06 single point in VASP, 3 runs (24 atoms): 648 to 734 s each on 32 vCPUs (AMD EPYC, Intel Xeon).", "dielectric-dependent hybrid single point in VASP (24 atoms): 832 s on 32 vCPUs (AMD EPYC)."]}